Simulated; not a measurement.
{"reaction": "AlMe2(CF3) → AlMe2 + CF3", "what": "Loss of CF3 from dimethyl(trifluoromethyl)aluminium as a radical, in the gas", "ligands": {"Me": "methyl", "CF3": "trifluoromethyl"}, "about": "Each species is calculated as one uncharged molecule in vacuum, in its lowest form found, whatever its form in a real solid, liquid or vapour. Molecules are chosen to fill series, and some have never been made.", "series": ["Loss of CF3 from MMe2(CF3) as a radical, in the gas", "Loss of X from AlMe2X as a radical, in the gas", "Loss of CF3 from Al(CF3)Z2 as a radical, in the gas"], "method": {"program": "The DFT code, in Gaussian basis sets, with all electrons and scalar relativity (X2C).", "structures": "Shapes, conformers and spins were searched with the learned potential OrbMol-v2. The lowest few of each spin were then relaxed in PBE0-D3(BJ), which also gave the harmonic vibrations. That used x2c-TZVPPall on C and H, and the energies' basis on other atoms.", "energies": "Single points on those structures, each with a search for lower electronic states, in x2c-TZVPPall (quadruple zeta from K on) with added diffuse functions, and with no counterpoise correction. Open shells are unrestricted, and so is a singlet where that lowers it. Each species has the spin that is lowest in ωB97M-V, which is the main method. ωB97M(2) is a double hybrid.", "CCSD(T)": "On restricted Hartree–Fock orbitals, in x2c-TZVPPall, plus MP2's change on going to x2c-QZVPPall with added diffuse functions. Hf to Hg instead have cc-pwCVTZ-PP and cc-pwCVQZ-PP, with core potentials. The valence is correlated, with any shells just under it, and the rest is frozen. It isn't extrapolated to a complete basis.", "thermal_terms": "An ideal gas at 1 bar, of rigid rotors with PBE0-D3(BJ)'s unscaled harmonic vibrations. The entropy of modes under about 100 cm⁻¹ is damped by Grimme's formula. Only one conformer counts, so entropies and free energies of floppy molecules are rough. All the methods share these terms, and the spin–orbit shift.", "charges_and_bond_orders": "Intrinsic charges and spin populations come from the DFT code's own form of intrinsic atomic orbitals, and bond orders are Wiberg–Mayer indices in similar orbitals.", "spin_orbit_coupling": "Only degenerate radicals' first-order lowering is counted, from their PBE0 orbitals, or for a free atom from the DFT code's built-in PBE atom."}, "check_against_measurements": "This reaction counts as unchecked, as the check had too few cases like it. On 36 measured main-group bond enthalpies (nearly all to H, halogens or alkyls, and none of them to Ga or In), ωB97M-V is off by a mean of 10 kJ/mol (3.1%), and passes the marks that were set beforehand.", "check_of_the_search": "Of 139 random reactions that were searched again, with 2.5 times the effort and other random starts, 0 of 263 species and 2 of 32 saddles came out over 4 kJ/mol lower. The largest fall in a barrier was 41 kJ/mol (13%). The reaction enthalpies moved by a mean of 0.1 kJ/mol (0.04%). That leaves out 1 whose repeat hadn't ended.", "products_less_reactants": {"enthalpy_at_298_K_kJ_per_mol": {"ωB97M-V": 358.9, "PBE0-D3(BJ)": 320.9, "r²SCAN-D4": 315.5, "ωB97M(2)": 350.3, "CCSD(T)": 345.8}, "agreement": "The 5 values agree on its sign. They span 43 kJ/mol, or 12% of ωB97M-V's.", "its_parts_kJ_per_mol": {"ωB97M-V electronic energy": 365.3, "spin–orbit shift": 0.0, "PBE0-D3(BJ) zero-point energy": -6.3, "heating to 298 K": -0.1}, "PBE0-D3(BJ)_entropy_at_298_K_J_per_mol_K": 159, "ωB97M-V_Gibbs_energy_at_1_bar_kJ_per_mol": {"298 K": 311, "500 K": 277, "700 K": 244}, "D3(BJ)_dispersion's_part_of_PBE0's_value_kJ_per_mol": 4.8}, "the_broken_bond_in_PBE0-D3(BJ)": {"ligand": "CF3", "distances_Å": {"Al–C": 2.036}, "bond_order": 0.71, "relaxed_force_constant_N_per_m": 194, "ligand's_intrinsic_charge_e": -0.4, "ligand's_Bader_charge_e": -0.82, "electronic_energy_to_part_the_unrelaxed_fragments_kJ_per_mol": 364, "their_relaxation_afterwards_kJ_per_mol": {"the rest": -5, "the ligand": -32}}, "ceilings_on_the_rate": {"method": "A rough ceiling, as no path was searched: the equilibrium constant, times the rate at which the two products would rejoin if every collision of hard spheres 5 Å across did so, and at most kT/h. A barrier to rejoining, a change of spin or the need to line up makes the real rate lower, perhaps by powers of ten. It's the forward rate alone, in the high-pressure limit, so a small molecule at a reactor's pressure can be far slower, and a surface far faster. The rates aren't checked against measurements, and an error of 10 kJ/mol changes one 8-fold at 300 °C. The methods share their entropies, whose error can be tenfold too, and isn't in the spread.", "200 °C": {"log10_of_the_rate_per_s": {"ωB97M-V": -21.3, "PBE0-D3(BJ)": -17.1, "r²SCAN-D4": -16.5, "ωB97M(2)": -20.3, "CCSD(T)": -19.8}, "spread_across_methods_in_powers_of_ten": 4.8, "in_ωB97M-V": {"set_by": "the products' parting", "ΔH_kJ_per_mol": 357, "log10_of_the_prefactor_of_exp(−ΔH/RT)_per_s": 18.1}}, "300 °C": {"log10_of_the_rate_per_s": {"ωB97M-V": -14.4, "PBE0-D3(BJ)": -10.9, "r²SCAN-D4": -10.4, "ωB97M(2)": -13.6, "CCSD(T)": -13.2}, "spread_across_methods_in_powers_of_ten": 4.0, "in_ωB97M-V": {"set_by": "the products' parting", "ΔH_kJ_per_mol": 355, "log10_of_the_prefactor_of_exp(−ΔH/RT)_per_s": 18.0}}, "400 °C": {"log10_of_the_rate_per_s": {"ωB97M-V": -9.5, "PBE0-D3(BJ)": -6.6, "r²SCAN-D4": -6.2, "ωB97M(2)": -8.9, "CCSD(T)": -8.5}, "spread_across_methods_in_powers_of_ten": 3.4, "in_ωB97M-V": {"set_by": "the products' parting", "ΔH_kJ_per_mol": 354, "log10_of_the_prefactor_of_exp(−ΔH/RT)_per_s": 17.9}}}, "species": [{"species": "AlMe2(CF3)", "name": "dimethyl(trifluoromethyl)aluminium", "formula": "C3H6AlF3", "spin": "singlet", "starts_relaxed": {"by the learned potential": 16, "by DFT, until clearly higher": 1}, "in_PBE0-D3(BJ)": {"bonds_to_the_centre": [{"ligand": "Me", "count": 2, "distances_Å": {"Al–C": 1.941}, "bond_order": 0.86, "relaxed_force_constant_N_per_m": 238, "ligand's_intrinsic_charge_e": -0.36}, {"ligand": "CF3", "count": 1, "distances_Å": {"Al–C": 2.036}, "bond_order": 0.71, "relaxed_force_constant_N_per_m": 194, "ligand's_intrinsic_charge_e": -0.4}], "angles_degrees": {"C–Al–C": [116, 128]}, "centre's_charge_e": {"intrinsic": 1.13, "Bader": 2.3}, "dipole_moment_D": 3.24, "highest_filled_level_eV": -8.24, "orbital_gap_eV": 6.99, "zero_point_energy_kJ_per_mol": 221.1, "entropy_at_298_K_J_per_mol_K": 417, "strongest_harmonic_infrared_bands_[cm⁻¹,km/mol]": [[730, 101], [751, 126], [1046, 217], [1074, 213], [1206, 108]], "atoms_Å": "Al 0.000 0.000 0.000; C -0.186 0.350 1.900; H -1.222 0.195 2.217; H 0.104 1.364 2.181; H 0.418 -0.351 2.484; C 0.564 1.237 -1.385; H -0.042 2.148 -1.366; H 1.600 1.551 -1.223; H 0.499 0.808 -2.386; F 0.660 -2.520 -1.123; C -0.436 -1.891 -0.616; F -0.912 -2.709 0.352; F -1.363 -1.918 -1.609"}}, {"species": "AlMe2", "name": "dimethylaluminium", "formula": "C2H6Al", "spin": "doublet", "⟨S²⟩_in_ωB97M-V": 0.751, "starts_relaxed": {"by the learned potential": 16, "by DFT, until clearly higher": 1}, "in_PBE0-D3(BJ)": {"bonds_to_the_centre": [{"ligand": "Me", "count": 2, "distances_Å": {"Al–C": 1.969}, "bond_order": 0.87, "relaxed_force_constant_N_per_m": 207, "ligand's_intrinsic_charge_e": -0.38}], "angles_degrees": {"C–Al–C": [118]}, "centre's_charge_e": {"intrinsic": 0.76, "Bader": 1.49}, "centre's_intrinsic_spin_population": 0.82, "dipole_moment_D": 0.43, "highest_filled_level_eV": -4.98, "orbital_gap_eV": 3.22, "zero_point_energy_kJ_per_mol": 182.5, "entropy_at_298_K_J_per_mol_K": 312, "strongest_harmonic_infrared_bands_[cm⁻¹,km/mol]": [[672, 60], [738, 74], [1185, 15], [3021, 20], [3096, 20]], "atoms_Å": "Al 0.000 0.000 0.000; C 1.318 0.238 1.444; H 0.907 0.658 2.362; H 1.767 -0.732 1.685; H 2.128 0.891 1.100; C 0.656 -0.666 -1.733; H 1.182 -1.616 -1.586; H -0.125 -0.820 -2.479; H 1.383 0.043 -2.143"}}, {"species": "CF3", "name": "trifluoromethyl radical", "formula": "CF3", "smiles": "F[C](F)F", "spin": "doublet", "⟨S²⟩_in_ωB97M-V": 0.752}], "run_times": ["search over shapes, conformers and spins, with the learned potential OrbMol-v2, 3 runs (4 to 13 atoms): 13 to 36 s each on 4 vCPUs (AMD EPYC).", "PBE0-D3(BJ) relaxations and vibrations, in the DFT code, 3 runs (4 to 13 atoms): 25 to 126 s each on 4 vCPUs (AMD EPYC).", "single points in four functionals, with PBE0's charges and bond orders, in the DFT code, 3 runs (4 to 13 atoms): 10 to 90 s each on 4 vCPUs (AMD EPYC).", "CCSD(T) in a triple-zeta basis, and MP2 in a quadruple-zeta one, in the DFT code (13 atoms): 74 s on 16 vCPUs (AMD EPYC).", "CCSD(T) in a triple-zeta basis, and MP2 in a quadruple-zeta one, in the DFT code (9 atoms): 18 s on 8 vCPUs (AMD EPYC).", "CCSD(T) in a triple-zeta basis, and MP2 in a quadruple-zeta one, in the DFT code (4 atoms): 17 s on 4 vCPUs (AMD EPYC).", "PBE0-D3(BJ) single points of the two unrelaxed fragments, in the DFT code (9 atoms): 5 s on 4 vCPUs (AMD EPYC)."]}